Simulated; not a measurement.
{"formula": "C38H18O12S2", "space_group": "P-1", "property": "band gap", "method": {"name": "HSE06, without phonons or spin–orbit coupling, but for the values that name the coupling", "program": "dft", "known_error": ""}, "notes": ["Coordinates of k are in the reciprocal axes of the conventional cell."], "structure": {"cell": {"a": 8.315, "b": 8.831, "c": 10.167, "alpha": 97.93, "beta": 103.3, "gamma": 108.96}, "sites": [["C", "2i", 0.0158, 0.3518, 0.3164], ["C", "2i", 0.053, 0.2185, 0.3513], ["C", "2i", 0.0578, 0.3799, 0.7525], ["C", "2i", 0.0748, 0.5811, 0.2067], ["C", "2i", 0.0977, 0.246, 0.7901], ["C", "2i", 0.1118, 0.4462, 0.2397], ["C", "2i", 0.1206, 0.8038, 0.0886], ["C", "2i", 0.1528, 0.4775, 0.6769], ["C", "2i", 0.1658, 0.6732, 0.1276], ["C", "2i", 0.189, 0.185, 0.3099], ["C", "2i", 0.2008, 0.8879, 0.0016], ["C", "2i", 0.2286, 0.2061, 0.749], ["C", "2i", 0.2434, 0.4054, 0.1949], ["C", "2i", 0.2846, 0.2749, 0.2315], ["C", "2i", 0.2919, 0.6263, 0.0799], ["C", "2i", 0.2866, 0.441, 0.6375], ["C", "2i", 0.3198, 0.3045, 0.673], ["C", "2i", 0.3243, 0.8377, 0.9541], ["C", "2i", 0.3729, 0.7092, 0.9927], ["H", "2i", 0.0188, 0.8534, 0.5878], ["H", "2i", 0.1632, 0.9859, 0.9681], ["H", "2i", 0.2242, 0.0854, 0.3425], ["H", "2i", 0.2603, 0.1013, 0.772], ["H", "2i", 0.3595, 0.5156, 0.5787], ["H", "2i", 0.3896, 0.2425, 0.2043], ["H", "2i", 0.3823, 0.898, 0.8807], ["H", "2i", 0.4203, 0.2715, 0.6379], ["H", "2i", 0.4673, 0.6709, 0.9533], ["O", "2i", 0.0083, 0.1573, 0.8689], ["O", "2i", 0.1132, 0.608, 0.643], ["O", "2i", 0.2345, 0.9263, 0.4792], ["O", "2i", 0.329, 0.4945, 0.1141], ["O", "2i", 0.4105, 0.7516, 0.4824], ["O", "2i", 0.4735, 0.9661, 0.6892], ["S", "2i", 0.4052, 0.9114, 0.5376]], "relaxed_in": "r²SCAN+rVV10", "starting_structure": "a measured one from the Crystallography Open Database"}, "values": {"band_gap_eV": 2.41, "gap_type": "indirect", "valence_top_at": "zone-boundary point k = (−0.5, 0.5, 0.5)", "conduction_bottom_at": "zone-boundary point k = (0, 0.5, −0.5)", "least_direct_gap_eV": 2.47, "least_direct_gap_at": "zone-boundary point k = (−0.5, 0.5, 0.5)", "band_gap_with_spin_orbit_eV": 2.41}, "ground_state": {"method": "r²SCAN+rVV10", "program": "dft", "energy_above_hull_meV_per_atom": 256, "band_gap_eV": 1.83, "magnetic_order": "none"}, "notes_on_the_results": {"notes": ["Spin–orbit coupling doesn't change the gap in r²SCAN on this structure, and so is taken not to change HSE06's."]}, "run_times": {"this_property": ["HSE06 single point with band energies (70 atoms, 18 k-points, bands at 7 k-points): 71 s on 32 vCPUs (Intel Xeon).", "r²SCAN single point, 2 runs (70 atoms): 10 s (18 k-points) and 28 s (72 k-points) on 16 vCPUs (AMD EPYC).", "r²SCAN single point with band energies, 3 runs (70 atoms, 18 k-points): from 11 s (bands at 15 k-points) to 43 s (bands at 97 k-points) on 16 vCPUs, summing to 71 s.", "r²SCAN+SOC single point with band energies (70 atoms, 18 k-points, with a search for the band edges over many further k-points): 91 s on 16 vCPUs (Intel Xeon).", "Together these used 91 vCPU-minutes.", "Of these, the runs added for a study of the band edges with spin–orbit coupling (methods run: r²SCAN, r²SCAN+SOC) used 53 vCPU-minutes.", "A calculation may also rest on runs that weren't added for it."]}}